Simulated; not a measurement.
{"property": "formation energy and charge levels of a defect in a 2D semiconductor or insulator", "host": "monolayer h-BN (honeycomb)", "formula": "BN", "defect": "an adatom of B", "symbol": "B_ad", "series": ["Adatoms on monolayer h-BN, with what is put in changing", "Monolayers with B as an adatom, with the host changing"], "method": "Plane-wave PAW DFT in our DFT code, on a free-standing monolayer that repeats only in its plane, with no symmetry and no vibrations. r²SCAN+rVV10 made 80 rough relaxations in a cell of 50 sites at one k-point, from different sites, remade bonds, random moves and net spins, and from the lowest neutral shapes among 120 relaxations in the learned potential PET-MAD and in another. r²SCAN+rVV10 relaxed the lowest few at each charge in the main cell of 162 sites at Γ, and HSE06, which has no dispersion here, relaxed the lowest few of those, and each charge's shape at the next. r²SCAN+rVV10 also tried HSE06's lowest. rev-vdW-DF2 relaxed only r²SCAN+rVV10's lowest, or failing that HSE06's. Each of these three functionals has its own lattice, which is held. Forces were brought under 0.025 eV/Å. The charges from −2 to +2 were tried. The screened hybrid is a single point on HSE06's structure. It is r²SCAN with a share of exact exchange that follows the sheet's calculated screening, from 18% at short range to 100% at long range. Spin–orbit coupling is only in the values that name it, which are single points with any moment along the normal. Each listed charge's lowest state in the main cell was tested by our DFT code's search for lower electronic states. A charged cell is corrected to a lone defect by our own form of the dielectric-slab correction (after Komsa and others, Phys. Rev. X 4, 031044), with r²SCAN+rVV10's static polarisabilities and the far atoms' potentials. The large cell has 288 sites.", "lab_check_and_known_error": "This kind missed its lab check for levels, sites and ionisation energies, and passed it for the type of doping. The levels were measured by tunnelling in Mo and W dichalcogenides on substrates, while these sheets are free, and are themselves uncertain by 0.1 to 0.35 eV. With spin–orbit shifts added, HSE06's one-electron levels missed 21 measured depths by 0.30 eV on average (14% of the gap, against a mark of 10%), mostly by being shallower, and ordered 87% of clearly different pairs rightly. Its charge transition levels missed 12 by 0.29 eV (15%), the screened hybrid's by 0.27 (14%), and both ordered only 55% rightly. HSE06 had the measured type of doping in 24 of 26 cases, and the site, shape or spin in 10 of 14, some of them measured on thicker crystals, and two hosts' ionisation energies missed by 3% on average. Before doubtful measurements were set aside those were 25 of 29, 10 of 15 and, for three hosts, 6%. No formation energy was checked against a measurement. In r²SCAN+rVV10, and mostly in Mo and W dichalcogenides, a cell about twice as large moved formation energies and levels by 0.02 eV on average (under 1% of the mean energy or gap), though a shallow carrier's can move by 0.2. In that functional VASP repeated 49 formation energies to 0.02 eV on average (0.7% of their mean size), and 99 levels to under 0.01 eV (0.3% of the gap). In 59 cases from across this kind, a search with three times the starts found an HSE06 state that was over 0.1 eV lower (4% of a typical gap) at 10 of 195 charges, by up to 0.85 eV, though at none in a Mo or W dichalcogenide.", "definitions": "A defect counts as named while its guests stay near their sites and no other atom leaves its own by most of a bond. Other defects of the same atoms, such as swaps, weren't searched in full. Charge transition levels are thermodynamic, between the lowest shapes and spins found at each charge, and include the weakly screened energy of charging a sheet in vacuum. Of the band gaps, only the screened hybrid's and G₀W₀'s have that energy too, so a level just beyond another method's edge (a negative depth) can be inside a free sheet's gap. The screened hybrid's depths can be a few tenths of an eV too large, as its gap is mostly wider than G₀W₀'s and lacks spin–orbit coupling. A substrate or a dielectric would narrow the gap, and make donors and acceptors shallower. A carrier spreads over the cell if its mean weight on the outer half of the atoms is over 60% of that on all. A charge that is only such a carrier isn't counted, and a method that doesn't hold a charge has no value for its levels. A defect that is positive at mid-gap acts as a donor, and one that is negative as an acceptor, while a neutral one may still be a deep trap. There two charges are given where a level lies within 0.1 eV, and a neutral defect's spread carrier counts as given up. The screening length is 2π times the in-plane polarisability. One-electron levels are Kohn–Sham eigenvalues above that method's valence band, aligned by the far atoms with no charge correction. They're among the ten bands on either side of the last filled one, less those that spread over the cell. Without spin or spin–orbit coupling each holds two electrons. HSE06's solid reservoirs have r²SCAN+rVV10's cells, which are scaled to its own minimum unless they hold layers, chains or molecules. In a limit that is rich in one of the host's elements, the monolayer sets the other's, and no further compound is considered. A method in which the monolayer is unstable against its elements has no such limits. Heights count from the bent sheet, and nearest atoms are in Å from the defect's middle, with z along the normal. Moments are Hirshfeld's. A small v is a vacancy.", "notes": ["The bottom of this sheet's conduction band is a weakly bound state near the vacuum level, so depths from it are less sure.", "In r²SCAN+rVV10 the level to the charge +2 lies well inside the valence band, and isn't listed.", "At the charge -2, r²SCAN+rVV10 didn't hold a further electron at the defect."], "host_values": {"lattice_constants_Å": {"HSE06": [2.495], "r²SCAN+rVV10": [2.499], "rev-vdW-DF2": [2.509]}, "bonds_in_HSE06_Å": {"B–N": [1.44]}, "band_gap_eV": {"HSE06": 5.67, "screened hybrid": 7.72, "r²SCAN+rVV10": 5.21, "rev-vdW-DF2": 4.36, "r²SCAN+rVV10 with spin–orbit coupling": 5.21, "G₀W₀ from r²SCAN, on HSE06's structure": 7.34}, "valence_band_from_the_vacuum_eV": {"HSE06": -6.57, "screened hybrid": -7.85, "r²SCAN+rVV10": -6.04, "rev-vdW-DF2": -5.97, "r²SCAN+rVV10 with spin–orbit coupling": -6.04}, "static_screening_length_in_r²SCAN+rVV10_Å": 8.6, "formation_energy_eV_per_formula_unit": {"HSE06": -2.67, "r²SCAN+rVV10": -2.69, "rev-vdW-DF2": -2.55}}, "formation_energy_when_neutral_eV": {"from α-B": {"HSE06": 5.74, "r²SCAN+rVV10": 5.63, "rev-vdW-DF2": 5.51, "r²SCAN+rVV10 in the large cell": 5.64}, "B-rich": {"HSE06": 5.74, "r²SCAN+rVV10": 5.63, "rev-vdW-DF2": 5.51}, "N-rich": {"HSE06": 8.41, "r²SCAN+rVV10": 8.32, "rev-vdW-DF2": 8.06}}, "energy_released_as_the_free_neutral_atom_joins_the_sheet_eV": {"HSE06": 0.47, "r²SCAN+rVV10": 0.67, "rev-vdW-DF2": 0.68, "r²SCAN+rVV10 in the large cell": 0.66}, "charge_with_the_Fermi_level_at_mid_gap": {"HSE06": "0", "screened hybrid": "0", "r²SCAN+rVV10": "0", "rev-vdW-DF2": "0"}, "charges_stable_within_the_gap": {"HSE06": [1, 0, -1], "screened hybrid": [1, 0, -1]}, "charge_transition_levels": [{"transition": "(+1/0)", "from_the_vacuum_eV": {"HSE06": -4.59, "screened hybrid": -4.7, "r²SCAN+rVV10": -4.64, "rev-vdW-DF2": -4.71, "r²SCAN+rVV10 with spin–orbit coupling": -4.64, "r²SCAN+rVV10 in the large cell": -4.64}, "above_the_valence_band_eV": {"HSE06": 1.98, "screened hybrid": 3.15, "r²SCAN+rVV10": 1.4, "rev-vdW-DF2": 1.26, "r²SCAN+rVV10 with spin–orbit coupling": 1.4, "r²SCAN+rVV10 in the large cell": 1.4}, "below_the_conduction_band_eV": {"HSE06": 3.69, "screened hybrid": 4.57, "r²SCAN+rVV10": 3.81, "rev-vdW-DF2": 3.1, "r²SCAN+rVV10 with spin–orbit coupling": 3.81, "r²SCAN+rVV10 in the large cell": 3.8}}, {"transition": "(0/-1)", "from_the_vacuum_eV": {"HSE06": -2.21, "screened hybrid": -2.14, "r²SCAN+rVV10": -2.19, "rev-vdW-DF2": -2.55, "r²SCAN+rVV10 with spin–orbit coupling": -2.19, "r²SCAN+rVV10 in the large cell": -2.2}, "above_the_valence_band_eV": {"HSE06": 4.36, "screened hybrid": 5.71, "r²SCAN+rVV10": 3.85, "rev-vdW-DF2": 3.42, "r²SCAN+rVV10 with spin–orbit coupling": 3.85, "r²SCAN+rVV10 in the large cell": 3.84}, "below_the_conduction_band_eV": {"HSE06": 1.31, "screened hybrid": 2.01, "r²SCAN+rVV10": 1.35, "rev-vdW-DF2": 0.94, "r²SCAN+rVV10 with spin–orbit coupling": 1.35, "r²SCAN+rVV10 in the large cell": 1.36}}], "agreement_of_the_methods": "HSE06, r²SCAN+rVV10 and rev-vdW-DF2 agree on the sign of the formation energy from the elements, and span 0.23 eV, or 4% of the largest. HSE06, screened hybrid, r²SCAN+rVV10 and rev-vdW-DF2 agree on its charge at mid-gap. From the vacuum, the 4 functionals' (+1/0) levels span 0.12 eV, or 2% of HSE06's gap. From the vacuum, the 4 functionals' (0/-1) levels span 0.41 eV, or 7% of HSE06's gap.", "states": [{"charge": 1, "method": "HSE06", "net_spin_μB": 0, "structure": "One B lies 1.76 Å from the sheet's middle plane, in line with a site of N along the normal, with 1 N at 1.46 Å. The sheet bends by 0.3 Å across the cell.", "Bader_charges_e": ["B +0.85"], "one_electron_levels_in_the_gap_eV": {"HSE06": ["3.09 (×2): empty, 81% on B, 19% on N", "4.75: empty, 76% on B, 24% on N", "5.61 (×2): empty, 77% on B, 24% on N", "5.67: empty, 54% on B, 46% on N"], "r²SCAN+rVV10 with spin–orbit coupling": ["2.22 (×4): empty", "4.06 (×2): empty", "4.87 (×4): empty", "5.16 (×4): empty"]}, "charge_correction_eV": 0.87, "nearest_atoms": ["B 0.00 0.00 2.06", "N 0.00 0.00 0.59", "B -1.32 0.76 0.29", "B 0.00 -1.53 0.28", "B 1.32 0.76 0.28"]}, {"charge": 0, "method": "HSE06", "net_spin_μB": 1, "structure": "One B lies 1.70 Å from the sheet's middle plane, bridging two atoms, with 1 N at 1.60 Å and 1 B at 1.79 Å. The sheet bends by 0.4 Å across the cell.", "largest_moments_μB": ["B 0.53", "B 0.17", "N 0.09"], "Bader_charges_e": ["B +0.32"], "one_electron_levels_in_the_gap_eV": {"HSE06": ["0.11: up, filled, 71% on B, 29% on N", "1.93: up, filled, 71% on B, 29% on N", "4.45: up, empty, 83% on B, 17% on N", "0.72: down, filled, 74% on B, 26% on N", "4.41: down, empty, 81% on B, 19% on N", "4.70: down, empty, 82% on B, 18% on N"], "r²SCAN+rVV10 with spin–orbit coupling": ["0.07: filled", "0.66: filled", "1.81: filled", "3.55: empty", "3.66: empty", "3.79: empty", "5.19 (×2): empty"]}, "nearest_atoms": ["B 0.00 0.00 2.05", "N 0.39 -0.23 0.52", "B -0.95 0.55 0.65", "B 0.37 -1.69 0.29", "B 1.65 0.53 0.29", "N -2.16 -0.21 0.32", "N -0.90 1.98 0.33"], "next_states_found": [{"higher_by_eV": {"HSE06": 0.19}, "net_spin_μB": 1, "structure": "One B lies 1.53 Å from the sheet's middle plane, bridging two atoms, with 1 N at 1.43 Å and 1 B at 1.63 Å. Of the host's atoms, these have drawn apart: B–N from 1.44 to 2.18 Å. The sheet bends by 1.0 Å across the cell."}]}, {"charge": -1, "method": "HSE06", "net_spin_μB": 0, "structure": "One B lies 1.45 Å from the sheet's middle plane, with 1 N at 1.66 Å and 2 B at 1.72 Å. The sheet bends by 0.5 Å across the cell.", "Bader_charges_e": ["B -0.07"], "one_electron_levels_in_the_gap_eV": {"HSE06": ["0.23: filled, 87% on N, 13% on B", "0.46: filled, 84% on N, 16% on B", "1.65: filled, 68% on B, 32% on N", "2.95: filled, 65% on B, 35% on N", "5.50: empty, 75% on B, 25% on N"], "r²SCAN+rVV10 with spin–orbit coupling": ["0.24 (×2): filled", "0.47 (×2): filled", "1.55 (×2): filled", "2.87 (×2): filled", "4.63 (×2): empty"]}, "charge_correction_eV": 0.94, "nearest_atoms": ["B 0.00 0.00 1.88", "N 0.00 -0.46 0.30", "B 1.27 0.25 0.76", "B -1.27 0.25 0.76", "B 0.00 -1.90 0.23", "N 1.26 1.72 0.42", "N -1.26 1.72 0.41", "B 0.00 2.41 0.32", "N -2.54 -0.48 0.49", "N 2.54 -0.48 0.49"], "next_states_found": [{"higher_by_eV": {"HSE06": 0.34}, "net_spin_μB": 0, "structure": "One B lies 2.19 Å from the sheet's middle plane, in line with a site of B along the normal, with 1 B at 1.74 Å. The sheet bends by 0.6 Å across the cell."}, {"higher_by_eV": {"HSE06": 0.43}, "net_spin_μB": 2, "structure": "One B lies 1.42 Å from the sheet's middle plane, in line with a site of N along the normal, with 1 N at 1.66 Å and 3 B at 1.93 Å. The sheet bends by 0.2 Å across the cell."}]}], "lowest_neutral_shapes_of_the_search": [{"method": "r²SCAN+rVV10, roughly, in the small cell", "above_the_lowest_eV": 0.0, "net_spin_μB": 1, "structure": "One B lies 1.69 Å from the sheet's middle plane, bridging two atoms, with 1 N at 1.62 Å and 1 B at 1.79 Å. The sheet bends by 0.2 Å across the cell."}, {"method": "r²SCAN+rVV10, roughly, in the small cell", "above_the_lowest_eV": 0.21, "net_spin_μB": 1, "structure": "One B lies 1.57 Å from the sheet's middle plane, bridging two atoms, with 1 N at 1.45 Å and 1 B at 1.63 Å. Of the host's atoms, these have drawn apart: B–N from 1.44 to 2.10 Å. The sheet bends by 0.6 Å across the cell."}], "run_times": ["r²SCAN+rVV10 single point in our DFT code (50 atoms): 9 s on 4 vCPUs (AMD EPYC).", "r²SCAN+rVV10 rough relaxations of the search, up to eight in turn, in our DFT code, 17 runs (51 atoms): 33 to 3,482 s each on 4 vCPUs (AMD EPYC).", "relaxations with a learned potential, and not DFT (51 atoms): 9 s on one shared H100.", "relaxations with the learned potential PET-MAD, and not DFT (51 atoms): 129 s on 16 vCPUs (AMD EPYC).", "r²SCAN+rVV10 single point in our DFT code, 5 runs (162 to 163 atoms): 27 to 89 s each on 16 vCPUs (AMD EPYC).", "r²SCAN+rVV10 relaxation in our DFT code, 8 runs (163 atoms): 48 to 1,018 s each on 16 vCPUs (AMD EPYC, Intel Xeon).", "HSE06 single point in our DFT code (162 atoms): 16 s on one H200.", "HSE06 relaxation in our DFT code, 9 runs (163 atoms): 13 to 32 s each on one H200.", "HSE06 search for a lower electronic state in our DFT code, 3 runs (163 atoms): 30 to 35 s each on one H200.", "r²SCAN+rVV10 search for a lower electronic state in our DFT code, 3 runs (163 atoms): 113 to 132 s each on 16 vCPUs (AMD EPYC).", "screened hybrid single point in our DFT code (162 atoms): 33 s on one H200.", "screened hybrid single point with a search for a lower electronic state in our DFT code (163 atoms): 39 s on one H100.", "rev-vdW-DF2 single point in our DFT code (162 atoms): 27 s on 16 vCPUs (AMD EPYC).", "rev-vdW-DF2 relaxation with a search for a lower electronic state in our DFT code, 3 runs (163 atoms): 54 to 175 s each on 16 vCPUs (AMD EPYC).", "r²SCAN+rVV10 spin–orbit single point in our DFT code (162 atoms): 14 s on one H200.", "r²SCAN+rVV10 spin–orbit single point with a search for a lower electronic state in our DFT code, 3 runs (163 atoms): 15 to 26 s each on one H200.", "r²SCAN+rVV10 single point in our DFT code (288 atoms): 11 s on one H200.", "r²SCAN+rVV10 relaxation in our DFT code, 3 runs (289 atoms): 14 to 41 s each on one H200.", "screened hybrid single point with a search for a lower electronic state in our DFT code, 2 runs (163 atoms): 39 to 90 s each on one H200."]}